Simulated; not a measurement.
{"formula": "Ba2ZnN2", "space_group": "I4/mmm", "property": "point defect", "of": {"defect": "interstitial N"}, "method": {"name": "HSE06 supercell at one k-point, with the atoms held where r²SCAN left them after a search in PBEsol, and corrected for its size", "program": "VASP 6.6.1, with our DFT code for the band gap and the permittivities, and pydefect 0.10.1 for the correction"}, "notes": ["Charges from +1 to −3 were calculated, in a supercell of 60 atoms whose images lie 11.8 Å apart. There, at one mean-value k-point, away from Γ, VASP relaxed 18 defect structures with PBEsol, and then, with r²SCAN, the best at each charge that the defect held. A relaxation stops, often at its first step in the second functional, once it is predicted to gain under 4 meV more in the first or 8 meV in the second, and that gain is counted. One that runs out of steps may have up to 50 meV left. The size correction (after Kumagai and Oba) uses a static permittivity of 23 to 32 by axis.", "Each charge's spin was chosen at a k-point that splits degenerate levels, and in PBEsol unless another came close there, so a higher one may be the true one. Only its likeliest places were calculated, so a lower one may have been missed. Only the nearest neighbours are listed, so longer bonds may be left out."], "caution": "Some of these results are doubtful; see the notes after them.", "structure": {"cell": {"a": 4.175, "c": 12.904}, "sites": [["Ba", "4e", 0, 0, 0.3444], ["Zn", "2a", 0, 0, 0], ["N", "4e", 0, 0, 0.1409]], "relaxed_in": "r²SCAN", "starting_structure": "a measured one from the Crystallography Open Database"}, "values": {"host_band_gap_eV": 1.28, "stable_charges": [1, 0, -1], "transition_levels": [{"charges": "+1/0", "above_valence_band_eV": 0.56, "below_conduction_band_eV": 0.71}, {"charges": "0/-1", "above_valence_band_eV": 0.83, "below_conduction_band_eV": 0.44}]}, "ground_state": {"method": "r²SCAN", "program": "our DFT code", "energy_above_hull_meV_per_atom": 0, "magnetic_order": "none"}, "notes_on_the_results": {"notes": ["VASP then ran HSE06 on three of the defect's structures and on the perfect cell, with the atoms held. Those are the states that were stable in r²SCAN or might become so, and the hybrid hasn't tested any other charge. The valence-band top is the perfect cell's highest level, moved by r²SCAN's step from its k-point to the true top, and the gap of 1.3 eV is HSE06's by our DFT code.", "As the Fermi level rises through the gap, the defect's charge goes from +1 to 0, then −1. (+1/0) lies 0.56 eV above the valence-band top and 0.71 eV below the conduction-band bottom. (0/−1) lies 0.83 eV above the valence-band top and 0.44 eV below the conduction-band bottom.", "Counting from the valence-band top, the study from r²SCAN's energies, in the same gap, has (+1/0) at 0.48 eV; (0/−1) at 0.78 eV.", "At a charge of −1, it has 1 N at 1.30 Å. At a charge of 0, with one unpaired electron and 75% of the atoms' spin on two N, it has 1 N at 1.27 Å. At a charge of +1, it has 1 N at 1.25 Å.", "At a charge of 0, HSE06 leaves a force of 1.4 eV/Å, net of any in the perfect cell, on an atom, so that state might gain up to some tenths of an eV by relaxing.", "The remaining notes are on the crystal's structure and ground state.", "At its size, the gap in r²SCAN is typically 20 to 40% too narrow, by our tests, and can be under half the real one."], "on_the_method": {"known_error": "This sort of defect wasn't checked systematically, but donors' levels deeper than 0.1 eV were 0.3 eV from measured ones on average, and anion vacancies' 0.5 eV."}}, "run_times": {"this_property": ["Our DFT code, r²SCAN single point (5 atoms, 100 k-points): 3 s on 4 vCPUs (Intel Xeon 6975P-C).", "Our DFT code, HSE06 single point with band energies (5 atoms, 147 k-points, bands at 1 k-point): 31 s on 16 vCPUs (AMD EPYC).", "Our DFT code, r²SCAN single point with band energies (5 atoms, 147 k-points, bands at 4 k-points): 6 s on 4 vCPUs (AMD EPYC).", "Our DFT code, r²SCAN DFPT Γ-point phonons, permittivity and Born charges with their ground state (5 atoms, 400 k-points, further k-points of its own for the field's response): 21 s on 16 vCPUs (AMD EPYC).", "pydefect, finite-size charge corrections, 22 runs: 2 to 3 s each on 4 vCPUs (AMD EPYC), summing to 63 s.", "Its runs, timed or not, include those on the perfect crystal, and the semilocal search for the defect's structures."]}}